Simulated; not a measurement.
{"reaction": "AsH2(OtBu) → AsH + tBuOH", "what": "Reductive elimination of H–OtBu from (tert-butoxy)arsine, in the gas", "ligands": {"OtBu": "tert-butoxo"}, "about": "Each species is calculated as one uncharged molecule in vacuum, in its lowest form found, whatever its form in a real solid, liquid or vapour. Molecules are chosen to fill series, and some have never been made.", "series": ["Reductive elimination of H–OtBu from MH2(OtBu), in the gas", "Reductive elimination of H–X from AsH2X, in the gas"], "method": {"program": "The DFT code, in Gaussian basis sets, with all electrons and scalar relativity (X2C).", "structures": "Shapes, conformers and spins were searched with the learned potential OrbMol-v2. The lowest few of each spin were then relaxed in PBE0-D3(BJ), which also gave the harmonic vibrations. That used x2c-TZVPPall on C and H, and the energies' basis on other atoms.", "energies": "Single points on those structures, each with a search for lower electronic states, in x2c-TZVPPall (quadruple zeta from K on) with added diffuse functions, and with no counterpoise correction. Open shells are unrestricted, and so is a singlet where that lowers it. Each species has the spin that is lowest in ωB97M-V, which is the main method. ωB97M(2) is a double hybrid.", "CCSD(T)": "On restricted Hartree–Fock orbitals, in x2c-TZVPPall, plus MP2's change on going to x2c-QZVPPall with added diffuse functions. Hf to Hg instead have cc-pwCVTZ-PP and cc-pwCVQZ-PP, with core potentials. The valence is correlated, with any shells just under it, and the rest is frozen. It isn't extrapolated to a complete basis.", "thermal_terms": "An ideal gas at 1 bar, of rigid rotors with PBE0-D3(BJ)'s unscaled harmonic vibrations. The entropy of modes under about 100 cm⁻¹ is damped by Grimme's formula. Only one conformer counts, so entropies and free energies of floppy molecules are rough. All the methods share these terms, and the spin–orbit shift.", "charges_and_bond_orders": "Intrinsic charges and spin populations come from the DFT code's own form of intrinsic atomic orbitals, and bond orders are Wiberg–Mayer indices in similar orbitals.", "spin_orbit_coupling": "Only degenerate radicals' first-order lowering is counted, from their PBE0 orbitals, or for a free atom from the DFT code's built-in PBE atom."}, "check_against_measurements": "This reaction counts as unchecked, as the check had too few cases like it. On 16 measured enthalpies of reductive elimination (of H2, CH4, SiH4 or a halogen, mostly from groups 13 and 14), ωB97M-V is off by a mean of 11 kJ/mol (3.7%), and passes the marks that were set beforehand.", "check_of_the_search": "Of 139 random reactions that were searched again, with 2.5 times the effort and other random starts, 0 of 263 species and 2 of 32 saddles came out over 4 kJ/mol lower. The largest fall in a barrier was 41 kJ/mol (13%). The reaction enthalpies moved by a mean of 0.1 kJ/mol (0.04%). That leaves out 1 whose repeat hadn't ended.", "products_less_reactants": {"enthalpy_at_298_K_kJ_per_mol": {"ωB97M-V": 122.0, "PBE0-D3(BJ)": 123.5, "r²SCAN-D4": 124.6, "ωB97M(2)": 131.1, "CCSD(T)": 120.0}, "agreement": "The 5 values agree on its sign. They span 11 kJ/mol, or 9% of ωB97M-V's.", "its_parts_kJ_per_mol": {"ωB97M-V electronic energy": 120.6, "spin–orbit shift": -0.7, "PBE0-D3(BJ) zero-point energy": -2.2, "heating to 298 K": 4.2}, "PBE0-D3(BJ)_entropy_at_298_K_J_per_mol_K": 150, "ωB97M-V_Gibbs_energy_at_1_bar_kJ_per_mol": {"298 K": 77, "500 K": 46, "700 K": 15}, "D3(BJ)_dispersion's_part_of_PBE0's_value_kJ_per_mol": 11.0}, "barrier": {"path": "One step, in the reactant's spin, in which a hydrogen moves from the centre to the ligand, which leaves. No other mechanism was searched, and one may be faster. No saddle in the product's spin was searched, nor the crossing to it, so the real rate may be higher or lower by powers of ten.", "search": "It's the lowest found in 24 tries with the learned potential OrbMol-v2, refined in PBE0-D3(BJ). Only the potential's own saddle, which lies close by, was followed downhill to both sides.", "check_against_measurements": "This reaction counts as unchecked, as the check had too few cases like it. A check on 9 measured activation energies (of β-hydride elimination from alkyls of B, Al and Ga, and of the decay of SiH4, Si2H6 and GeH4) missed its marks, as only 5 gave a saddle in PBE0. With ωB97M-V added for such saddles, 9 of the same cases give one, and ωB97M-V is off by a mean of 10 kJ/mol (6.3%), and most on Si2H6, whose saddle lies under its products. Its changes between like molecules are 83% off, and too few are clear for a verdict.", "notes": ["The saddle is a singlet, and leads to products of that spin or to their complex. Reaching the triplet product needs a change of spin, and a saddle in that spin may lie lower."], "from_the_separate_reactants_to_the_saddle_without_tunnelling": {"enthalpy_at_298_K_kJ_per_mol": {"ωB97M-V": 205.1, "PBE0-D3(BJ)": 198.0, "r²SCAN-D4": 190.9, "ωB97M(2)": 204.2, "CCSD(T)": 200.2}, "agreement": "The 5 values agree on its sign. They span 14 kJ/mol, or 7% of ωB97M-V's.", "its_parts_kJ_per_mol": {"ωB97M-V electronic energy": 212.6, "spin–orbit shift": 0.0, "PBE0-D3(BJ) zero-point energy": -7.4, "heating to 298 K": 0.0}, "PBE0-D3(BJ)_entropy_at_298_K_J_per_mol_K": 0, "ωB97M-V_Gibbs_energy_at_1_bar_kJ_per_mol": {"298 K": 205, "500 K": 205, "700 K": 205}, "D3(BJ)_dispersion's_part_of_PBE0's_value_kJ_per_mol": 0.4}, "saddle_in_PBE0-D3(BJ)": {"imaginary_wavenumber_cm⁻¹": 1540, "breaking": [{"bond": "As–H", "length_Å": 1.658, "order": 0.59}, {"bond": "As–O", "length_Å": 2.023, "order": 0.76}], "forming": [{"bond": "O–H", "length_Å": 1.274, "order": 0.34}], "moving_hydrogen's_intrinsic_charge_e": 0.24, "centre's_intrinsic_charge_e": 0.04, "atoms_Å": "As 0.000 0.000 0.000; H 0.391 0.975 -1.283; H -1.143 0.893 0.457; C -0.595 0.018 -4.228; C -0.259 -0.633 -2.897; C 1.205 -1.039 -2.849; C -1.166 -1.815 -2.615; O -0.545 0.382 -1.910; H -0.447 -0.692 -5.044; H -1.635 0.347 -4.236; H 0.044 0.884 -4.402; H 1.456 -1.502 -1.892; H 1.854 -0.174 -3.000; H 1.416 -1.765 -3.636; H -0.988 -2.198 -1.606; H -2.213 -1.520 -2.693; H -0.976 -2.623 -3.323"}}, "rates": {"method": "Transition-state theory for this one path, with no tunnelling or recrossing. It's capped where the step or its reverse would outrun the collisions of hard spheres 5 Å across. No saddle in the product's spin was searched, nor the crossing to it, so the real rate may be higher or lower by powers of ten. It's the forward rate alone, in the high-pressure limit, so a small molecule at a reactor's pressure can be far slower, and a surface far faster. The rates aren't checked against measurements, and an error of 10 kJ/mol changes one 8-fold at 300 °C. The methods share their entropies, whose error can be tenfold too, and isn't in the spread.", "200 °C": {"log10_of_the_rate_per_s": {"ωB97M-V": -9.6, "PBE0-D3(BJ)": -8.8, "r²SCAN-D4": -8.0, "ωB97M(2)": -9.5, "CCSD(T)": -9.1}, "spread_across_methods_in_powers_of_ten": 1.6, "in_ωB97M-V": {"set_by": "the saddle", "ΔH_kJ_per_mol": 205, "log10_of_the_prefactor_of_exp(−ΔH/RT)_per_s": 13.0}}, "300 °C": {"log10_of_the_rate_per_s": {"ωB97M-V": -5.6, "PBE0-D3(BJ)": -4.9, "r²SCAN-D4": -4.3, "ωB97M(2)": -5.5, "CCSD(T)": -5.1}, "spread_across_methods_in_powers_of_ten": 1.3, "in_ωB97M-V": {"set_by": "the saddle", "ΔH_kJ_per_mol": 204, "log10_of_the_prefactor_of_exp(−ΔH/RT)_per_s": 13.0}}, "400 °C": {"log10_of_the_rate_per_s": {"ωB97M-V": -2.7, "PBE0-D3(BJ)": -2.2, "r²SCAN-D4": -1.6, "ωB97M(2)": -2.7, "CCSD(T)": -2.4}, "spread_across_methods_in_powers_of_ten": 1.1, "in_ωB97M-V": {"set_by": "the saddle", "ΔH_kJ_per_mol": 204, "log10_of_the_prefactor_of_exp(−ΔH/RT)_per_s": 13.1}}}, "species": [{"species": "AsH2(OtBu)", "name": "(tert-butoxy)arsine", "formula": "C4H11AsO", "spin": "singlet", "starts_relaxed": {"by the learned potential": 32, "by DFT, until clearly higher": 3}, "in_PBE0-D3(BJ)": {"bonds_to_the_centre": [{"ligand": "H", "count": 2, "distances_Å": {"As–H": 1.532}, "bond_order": 0.95, "relaxed_force_constant_N_per_m": 262, "ligand's_intrinsic_charge_e": -0.06}, {"ligand": "OtBu", "count": 1, "distances_Å": {"As–O": 1.782}, "bond_order": 0.85, "relaxed_force_constant_N_per_m": 347, "ligand's_intrinsic_charge_e": -0.39}], "angles_degrees": {"H–As–H": [90], "H–As–O": [100]}, "centre's_charge_e": {"intrinsic": 0.51, "Bader": 1.18}, "dipole_moment_D": 1.41, "highest_filled_level_eV": -7.56, "orbital_gap_eV": 7.15, "zero_point_energy_kJ_per_mol": 371.3, "entropy_at_298_K_J_per_mol_K": 382, "strongest_harmonic_infrared_bands_[cm⁻¹,km/mol]": [[956, 130], [1212, 110], [2126, 116], [2136, 143], [3138, 84]], "atoms_Å": "As 0.000 0.000 0.000; H -0.347 -1.313 0.710; H 1.376 -0.559 -0.376; C -1.630 -1.049 -3.584; C -0.998 -1.471 -2.268; C 0.350 -2.124 -2.517; C -1.927 -2.410 -1.514; O -0.858 -0.236 -1.544; H -1.819 -1.918 -4.217; H -2.576 -0.539 -3.399; H -0.970 -0.365 -4.117; H 0.808 -2.468 -1.588; H 1.031 -1.423 -3.002; H 0.229 -2.991 -3.168; H -1.499 -2.704 -0.554; H -2.887 -1.926 -1.333; H -2.100 -3.319 -2.092"}}, {"species": "AsH", "name": "arsenic monohydride", "formula": "HAs", "spin": "triplet", "⟨S²⟩_in_ωB97M-V": 2.004, "spins_tried": ["singlet", "triplet"], "starts_relaxed": {"by the learned potential": 18, "by DFT, until clearly higher": 2}, "in_PBE0-D3(BJ)": {"bonds_to_the_centre": [{"ligand": "H", "count": 1, "distances_Å": {"As–H": 1.528}, "bond_order": 1.0, "relaxed_force_constant_N_per_m": 274, "ligand's_intrinsic_charge_e": -0.01}], "centre's_charge_e": {"intrinsic": 0.01, "Bader": 0.28}, "centre's_intrinsic_spin_population": 2.05, "dipole_moment_D": 0.14, "highest_filled_level_eV": -6.99, "orbital_gap_eV": 4.14, "zero_point_energy_kJ_per_mol": 12.9, "entropy_at_298_K_J_per_mol_K": 208, "strongest_harmonic_infrared_bands_[cm⁻¹,km/mol]": [[2162, 119]], "atoms_Å": "As 0.000 0.000 0.000; H -1.428 -0.419 0.349"}}, {"species": "tBuOH", "name": "tert-butanol", "formula": "C4H10O", "smiles": "CC(C)(C)O", "spin": "singlet"}], "run_times": ["search over shapes, conformers and spins, with the learned potential OrbMol-v2, 3 runs (2 to 17 atoms): 13 to 120 s each on 4 vCPUs (AMD EPYC).", "PBE0-D3(BJ) relaxations and vibrations, in the DFT code (17 atoms): 175 s on 8 vCPUs (AMD EPYC).", "single points in four functionals, with PBE0's charges and bond orders, in the DFT code, 2 runs (17 atoms): 88 to 134 s each on 8 vCPUs (AMD EPYC).", "PBE0-D3(BJ) relaxations and vibrations, in the DFT code, 2 runs (2 to 15 atoms): 11 to 30 s each on 4 vCPUs (AMD EPYC).", "single points in four functionals, with PBE0's charges and bond orders, in the DFT code, 2 runs (2 to 15 atoms): 10 to 38 s each on 4 vCPUs (AMD EPYC).", "CCSD(T) in a triple-zeta basis, and MP2 in a quadruple-zeta one, in the DFT code, 3 runs (15 to 17 atoms): 28 to 226 s each on 16 vCPUs (AMD EPYC).", "CCSD(T) in a triple-zeta basis, and MP2 in a quadruple-zeta one, in the DFT code (2 atoms): 4 s on 4 vCPUs (AMD EPYC).", "search for the saddle point, with the learned potential OrbMol-v2 (17 atoms): 279 s on 4 vCPUs (AMD EPYC).", "PBE0-D3(BJ) saddle search and vibrations, in the DFT code (17 atoms): 96 s on 8 vCPUs (AMD EPYC)."]}